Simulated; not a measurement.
{"formula": "SmPdAs", "space_group": "P6_3mc", "property": "orbital make-up of the electronic states", "method": {"name": "r²SCAN, with Löwdin's projections of the states", "program": "our DFT code", "known_error": "In our tests on 61 crystals, our DFT code and VASP agreed within 0.05 eV on a centre and 1 point on a share nine times in ten, but another choice of orbitals often changes a share by 10 to 60% of itself, and typically moves a centre by 0.1 eV, or by 0.3 for an early metal's d and 0.7 for a metal's p."}, "notes": ["Our DFT code projects the states on free atoms' orbitals, made orthogonal by Löwdin's method, and our own script averages over energy, so counts and shares are approximate.", "A shell's centre is the mean energy of the middle 80% of its filled states, over all its element's atoms, and its marks are the means around their 10% and 90% points. Its count includes its share of the bonds, so a formally empty shell has one too.", "Energies are from the Fermi level, and states are counted down to −12 eV, or −17 for Sm 5d, As 4s and As 4p. A shell may have gaps between its marks, so its centre is a mean and needn't be a level. Weight in a distant band can pull a mark far out, and the centre too.", "Densities of states are of both spins, and are converged to about 5%, except beside narrow peaks and in dips. Those at the Fermi level are averaged over about 0.1 eV, so beside a steep edge they take in its tail.", "The rest of the states lies in shells that aren't named, such as most elements' outer s, or in no orbital, as between the atoms. Most metals' empty p shells aren't projected on, so their neighbours' counts and shares take in part of that weight.", "The d shell of Sm is wide enough to take in part of the neighbours' states, so its weight in the filled states and at the Fermi level can be too high.", "The remaining notes are on the crystal's structure and ground state.", "Sm is calculated as trivalent, with its 4f electrons held in the core, so their moment and levels are left out. Its PAW file is pslibrary's, regenerated with an added f projector that was set by agreement with VASP."], "values": {"filled_shells": {"Sm 5d": {"electrons_per_atom": 2.0, "centre_eV": -3.36, "lower_mark_eV": null, "upper_mark_eV": -1.2}, "Pd 4d": {"electrons_per_atom": 9.3, "centre_eV": -3.83, "lower_mark_eV": -5.4, "upper_mark_eV": -2.1}, "As 4s": {"electrons_per_atom": 1.5, "centre_eV": -11.94, "lower_mark_eV": -12.2, "upper_mark_eV": -8.6}, "As 4p": {"electrons_per_atom": 3.9, "centre_eV": -3.78, "lower_mark_eV": -5.8, "upper_mark_eV": -1.4}}, "states_at_the_fermi_level_per_eV_per_atom": 0.23, "mean_states_per_eV_per_atom_in_ranges_from_the_fermi_level": {"−1.5 to 0 eV": 0.28, "−0.3 to 0 eV": 0.081, "0 to 0.3 eV": 0.79, "0 to 1.5 eV": 0.46}, "shares_at_the_fermi_level_percent": {"Sm 5d": 68, "As 4p": 10, "Pd 4d": 8, "As 4s": 1, "the rest": 13}, "states_at_the_fermi_level_per_eV_per_atom_of_its_element": {"Sm 5d": 0.47, "Pd 4d": 0.055, "As 4s": 0.005, "As 4p": 0.067}}, "structure": {"cell": {"a": 4.331, "c": 7.679}, "sites": [["Sm", "2a", 0, 0, 0], ["Pd", "2b", "1/3", "2/3", 0.2371], ["As", "2b", "1/3", "2/3", 0.7628]], "relaxed_in": "r²SCAN", "starting_structure": "a calculated one from the Materials Project"}, "ground_state": {"method": "r²SCAN", "program": "our DFT code", "energy_above_hull_meV_per_atom": 0, "magnetic_order_without_4f_moments": "none"}, "notes_on_the_results": {"notes": ["Part of Sm 5d lies far down, among the s bands, which pull its lower mark down to −8.4 eV, so that isn't given as a value.", "Within 1.5 eV of the Fermi level the density of states, per eV and atom and averaged over about 0.1 eV, is highest (1.28) at the lower end of that range. Within 1.5 eV of the Fermi level it is lowest (0.063) at −0.20 eV."]}, "run_times": {"this_property": ["Our DFT code, r²SCAN single point with density of states (6 atoms, 500 k-points, 2,916-point k-mesh for the density of states): 55 s on 4 vCPUs (AMD EPYC)."]}}